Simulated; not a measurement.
{"formula": "Sc2Ni9Al", "space_group": "P4/mmm", "property": "electric field gradients and quadrupole couplings", "method": {"name": "r²SCAN", "program": "our DFT code", "known_error": "In our tests on 74 crystals, none a known magnet or with a U, 83 quadrupole couplings lay typically 10% from the measured ones, but small ones can be far off, and in four salts with nearly degenerate d orbitals Fe's Mössbauer splittings were mostly 1.6 to 3 times too large."}, "notes": ["The gradients are for atoms at rest. Vzz is the tensor's principal value of largest size. A coupling is the size of eQVzz/h, for the isotope's tabulated quadrupole moment Q (Stone, IAEA, INDC(NDS)-0833, 2021). A site's number counts its element's sites in the structure's order.", "The gradient at Ni1, Ni2, Ni3 and Ni4 is less sure than the known error says. In our repeats of gradients over 0.3 × 10²¹ V/m² that passed our other checks, our DFT code's and VASP's sizes differed by over a quarter at 17 of 48 sites of Ni and 12 of 44 of Ir, against 4% of all others.", "The gradients are those of the magnetic state, whose order, uneven filling of the orbitals or slight distortion can give a site a gradient or an asymmetry that the structure's symmetry forbids. Where it makes a site's atoms differ, the largest is given. An NQR line leaves out the hyperfine field of that order, which would split it."], "caution": "Some of these results are doubtful; see the notes after them.", "structure": {"cell": {"a": 3.64, "c": 10.784}, "sites": [["Sc", "2g", 0, 0, 0.3283], ["Ni", "1c", 0.5, 0.5, 0], ["Ni", "2e", 0, 0.5, 0.5], ["Ni", "2h", 0.5, 0.5, 0.3274], ["Ni", "4i", 0, 0.5, 0.1546], ["Al", "1a", 0, 0, 0]], "relaxed_in": "r²SCAN", "starting_structure": "a calculated one from the Alexandria database"}, "values": {"sites": {"Sc": {"Vzz_1e21_V_per_m2": 0.22, "asymmetry": 0.0, "isotope": "45Sc", "quadrupole_coupling_size_MHz": 1.15, "highest_NQR_line_MHz": 0.247}, "Ni1": {"Vzz_1e21_V_per_m2": -0.01}, "Ni2": {"Vzz_1e21_V_per_m2": -1.56, "asymmetry": 0.25, "isotope": "61Ni", "quadrupole_coupling_size_MHz": 6.12, "highest_NQR_line_MHz": 3.09}, "Ni3": {"Vzz_1e21_V_per_m2": -2.36, "asymmetry": 0.0, "isotope": "61Ni", "quadrupole_coupling_size_MHz": 9.23, "highest_NQR_line_MHz": 4.61}, "Ni4": {"Vzz_1e21_V_per_m2": -1.18, "asymmetry": 0.15, "isotope": "61Ni", "quadrupole_coupling_size_MHz": 4.63, "highest_NQR_line_MHz": 2.32}, "Al": {"Vzz_1e21_V_per_m2": -0.31, "asymmetry": 0.0, "Vzz_axis": "along c", "isotope": "27Al", "quadrupole_coupling_size_MHz": 1.09, "highest_NQR_line_MHz": 0.327}}}, "ground_state": {"method": "r²SCAN", "program": "our DFT code", "energy_above_hull_meV_per_atom": 25, "magnetic_order": "ferromagnetic"}, "notes_on_the_results": {"notes": ["By Löwdin's projections, Al's p orbital along the axis of Vzz holds 0.90 electrons, and the two across it 0.86 each on average. These counts move charge from anions to cations, so they compare only between sites with like neighbours, and to about 0.03 electron. In our tests an imbalance of under 0.2 electron followed the gradient poorly.", "At Sc, Ni1, Ni2, Ni3 and Ni4, a coarser mesh of k-points may change the gradient by up to a quarter, or by 0.04 × 10²¹ V/m² where it is small.", "At Ni1 the asymmetry comes out as 0.00, and 61Ni's coupling and highest NQR line as 0.048 and 0.024 MHz. Only Vzz is given as a value, and it shows only that the gradient is near zero, since in a metal so small a one may be mostly the k-mesh's noise.", "The remaining notes are on the crystal's structure and ground state.", "DFT often gives a metal weak moments that the real one lacks, so this one's may not be real."]}, "run_times": {"this_property": ["Our DFT code, r²SCAN single point with electric field gradients, 2 runs (12 atoms, spin-polarised): 31 s (588 k-points) and 62 s (1,296 k-points) on 16 vCPUs (AMD EPYC).", "Our DFT code, r²SCAN single point (12 atoms, 588 k-points, spin-polarised): 47 s on 16 vCPUs (AMD EPYC).", "Together these used 37 vCPU-minutes."]}}